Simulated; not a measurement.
{"formula": "K3Mg2NpS6", "space_group": "C2/m", "property": "magnetic ordering temperature, exchange couplings and magnons", "method": {"name": "r²SCAN fit to collinear orders' energies, with a classical Monte Carlo", "program": "The DFT code and UppASD 6.0.2", "known_error": "Our tests had too few crystals with such spins to give its error."}, "notes": ["These values belong to the calculated collinear order, which may well not be the real one, and another order would have others.", "The couplings are from the energies of collinear orders, with the relaxed crystal held. 10 runs were made, in cells of up to 24 atoms. The k-meshes have 18 to 24 points. The order's distortion, which is averaged out of the structure, is left out of these runs too. It lowers the calculated order, so the model can understate that order's stability and its ordering temperature.", "The Curie–Weiss temperature is much rougher than an ordering temperature, and can have the wrong sign where couplings compete.", "With the same couplings, quantum spins S would have mean-field and Curie–Weiss temperatures (S + 1)/S times as large as these classical ones.", "The remaining notes are on the crystal's structure and ground state.", "A partly filled 5f shell has several states in r²SCAN, and a calculation can end in one that is up to 0.1 eV per atom above the lowest, with another gap and another ranking of the magnetic orders.", "The ground state's moments on neptunium are the spins alone, without the orbital moments that spin–orbit coupling brings. The real moments on neptunium, and their order, may be quite different, or they may vanish.", "r²SCAN puts the filled 5f levels of neptunium too high and the empty ones too low, so the real gap may be much wider than r²SCAN's.", "r²SCAN can choose the wrong magnetic order, or give one to a crystal that really has none."], "caution": "Some of these results are doubtful; see the notes after them.", "structure": {"cell": {"a": 6.712, "b": 11.691, "c": 7.617, "beta": 107.14}, "sites": [["K", "2a", 0, 0, 0], ["K", "4g", 0, 0.3305, 0], ["Mg", "4h", 0, 0.1667, 0.5], ["Np", "2d", 0, 0.5, 0.5], ["S", "4i", 0.2361, 0, 0.6958], ["S", "8j", 0.2299, 0.3345, 0.6946]], "relaxed_in": "r²SCAN", "starting_structure": "a calculated one from the Alexandria database"}, "values": {"neel_temperature_K": null}, "ground_state": {"method": "r²SCAN", "program": "dft", "energy_above_hull_meV_per_atom": 47, "magnetic_order": "antiferromagnetic"}, "notes_on_the_results": {"notes": ["Because of the f moments of Np, none of the figures below is given as a value.", "They are fitted to E = −Σ J e·e over pairs of unit vectors, so a positive J favours parallel spins. There are 5 couplings, out to 9.4 Å, which take in those of longer bonds. They have as many terms as there are energies, so nothing tests the fit. The spins are Np 2.0 μB, by the orders' net moments. Spin–orbit coupling is left out, and the functional describes the f moments of Np badly, so what follows may be far from the truth. One of the orders lies 5.7 meV per spin below the calculated order.", "The chief couplings in meV, each with the first atom's number of such neighbours and how their spins lie: Np–Np +1.42 (2 at 6.71 Å, opposed), −1.38 (4 at 6.74 Å, half opposed), −0.04 (2 at 7.62 Å, parallel), −0.03 (2 at 8.54 Å, opposed), +0.01 (4 at 9.40 Å, half opposed).", "All of one atom's couplings add up to: Np −2.85 meV. In such a sum each counts as positive where it favours this order. In the model, parallel spins lie 0.03 meV per spin below this order, with the structure held.", "Cooled in UppASD, the model ends in another collinear order, 5.7 meV per spin below this order. In that state the Np–Np pairs at 6.71 Å that are opposed in this order have a mean cosine of +1.00, and the Np–Np pairs at 6.74 Å that are parallel in this order have a mean cosine of −1.00.", "In a classical Monte Carlo (UppASD) the cooled state orders at 20 K, against 33 K in mean field. That state isn't the collinear order that was calculated. In one direction its order has next to no stiffness, since its layers or chains are hardly coupled or since couplings cancel, and a lone layer or chain of such spins never quite orders. So the Monte Carlo's figure is only an estimate: the temperature at which the order spreads across the finite sample that was simulated, or across one of its layers. Whether and where the real crystal orders would depend on its anisotropy and on quantum fluctuations, which are left out. The Curie–Weiss temperature is −11 K for these classical spins.", "The remaining notes are on the crystal's structure and ground state.", "In its magnetic order, a distortion strains the crystal by up to 0.5%, which is averaged out in the structure that is given."]}, "run_times": {"this_property": ["r²SCAN single point, 10 runs (24 atoms, spin-polarised): from 22 s (20 k-points) to 60 s (18 k-points) on 16 vCPUs (Intel Xeon), summing to 6.7 min.", "UppASD, classical Heisenberg Monte Carlo temperature scan with the model's ground state (2 spins and 14 couplings per cell, supercells of some thousands of spins): 27 s on 16 vCPUs (AMD EPYC).", "Together these used 1.9 vCPU-hours."]}}